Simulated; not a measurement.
{"formula": "VNi5Rh6", "space_group": "Immm", "property": "Bader charges", "method": {"name": "r²SCAN, with Bader's analysis of the density", "program": "our DFT code", "known_error": "In our tests on over 100 crystals, our DFT code's and VASP's mean charges of an element differed by 0.01 e in the median, and by about 0.3 e at most, in perchlorates, where our DFT code's match a calculation with all the electrons."}, "notes": ["Sites are numbered by element in the order of the structure's list, and are given only where an element's atoms differ by 0.05 e or more.", "A Bader charge is not an oxidation state: in a salt it's usually smaller, and in an alloy it also counts how the atoms share the space.", "Our own script averages the atoms' charges, and gives any maximum of the density on a bond between two like atoms of a non-metal or metalloid to those atoms.", "Electrons between the atoms, as in an electride, count as an atom's unless the density has a maximum there.", "The remaining notes are on the crystal's structure and ground state.", "r²SCAN can give a metal moments that are too large, or that the real one lacks, and can choose the wrong order."], "structure": {"cell": {"a": 3.75, "b": 7.159, "c": 11.192}, "sites": [["V", "2a", 0, 0, 0], ["Ni", "2d", 0.5, 0, 0.5], ["Ni", "4i", 0, 0, 0.3356], ["Ni", "4j", 0.5, 0, 0.1679], ["Rh", "4h", 0, 0.2542, 0.5], ["Rh", "8l", 0, 0.2478, 0.1672]], "relaxed_in": "r²SCAN", "starting_structure": "a calculated one from the Alexandria database"}, "values": {"mean_charges_e": {"V": 1.27, "Ni": 0.14, "Rh": -0.33}, "charges_of_unlike_sites_e": {"Ni1": 0.22, "Ni2": 0.17, "Ni3": 0.08, "Rh1": -0.38, "Rh2": -0.31}, "mean_basin_volumes_Å3": {"V": 8.9, "Ni": 10.6, "Rh": 14.7}}, "ground_state": {"method": "r²SCAN", "program": "our DFT code", "energy_above_hull_meV_per_atom": 51, "magnetic_order": "ferrimagnetic"}, "run_times": {"this_property": ["Our DFT code, r²SCAN single point with Bader charges (12 atoms, 675 k-points, spin-polarised): 92 s on 16 vCPUs (Intel Xeon)."]}}